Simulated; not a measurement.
{"material": "amorphous ZrO₂", "defect": "interstitial H", "method": "These results are calculated by density functional theory, in the hybrid HSE06 unless a key names another functional. The film is modelled by 6 periodic cells, with no surface, which were chosen from 12 for a low energy and a wide gap. First the learned potential PET-MAD-S 1.6 quenched them from the melt at about 70 K/ps, with springs to keep hot anions from pairing. r²SCAN then aged each by keeping whichever of over 100 local disturbances lowered it, and r²SCAN+rVV10 relaxed it to zero stress. Plain r²SCAN then relaxed its atoms once more. Each site is a random hollow of a cell. The film only relaxes about the defect, and isn't melted or annealed with it, so an impurity that was there during growth may be bonded otherwise. The search can move the defect by a bond or more, and to another place at each charge. Our plane-wave PAW DFT code relaxed each charge at fixed volume and spin, first in r²SCAN (500 eV) from distorted starts and from the neighbouring charges' structures, and then in HSE06 (450 eV) from the best of those, at Γ. Spin–orbit coupling and zero-point motion are left out. Charged cells have Kumagai and Oba's correction, and vertical levels that of Gake et al., both in our own code, with the film's dielectric constants from perturbation theory in r²SCAN, at Γ in one to three of its cells.", "known_error": "In our tests, mostly on vacancies, H and main-group guests in oxides and nitrides, a site's thermodynamic level in HSE06 moved by 0.05 eV in VASP at the same structures (root mean square), by 0.2 in a cell four times as large, and by 0.2 with 60% more starts, which moved a mean of six sites by 0.1. Most hardly moved, and a few by 1 eV or more. Those starts moved HSE06's vertical levels by 0.4 eV, and formation energies in both HSE06 and r²SCAN by 0.2, apart from two sites in Si₃N₄. Where we compared them, HSE06's gaps of such cells lay from about 1.5 eV under measured ones (SiO₂ and AlN) to about 1 over (Nb₂O₅), so whether a level near an edge is in a real film's gap isn't settled.", "check_against_measurements": "In HSE06, eleven vertical levels in amorphous oxides were 0.9 eV from measured absorption, photoemission and detrapping energies (root mean square), which misses our bar of 0.6, though an absorption also has the attraction that these leave out. The error in a change was 1.2 eV, against 2.1 for predicting none. HSE06's thermodynamic levels in two silicate glasses failed against redox potentials in melts: under 80% of pairs were in order, and changes were worse than predicting none. A melt compensates each charge and these cells don't, and the errors follow the defect's charge, by about 1 eV for each unit.", "definitions": "A level is the Fermi level at which two relaxed charges are equal in energy, whatever barrier lies between them. A vertical level keeps the atoms of its first charge, and has no attraction between electron and hole. Each method's edges are its own highest filled and lowest empty levels of the same cell with nothing added. They can be tail states, and they and the film's own traps can lie on the miscoordinated atoms that a fast quench leaves. U is the level at which a charge gains an electron less that at which it loses one. It is given only at sites where every carrier is on or beside the defect, so its mean needn't be the difference of the mean levels. A carrier counts as spread if under about half of it lies in a sphere of 15 atoms' volume. So small a cell can't hold a shallow, hydrogen-like state. A state with no unpaired electron is spin-restricted. Each method has its own state of each charge, which is the lowest that it found, except that one with a spread carrier has to be 0.7 eV lower to count, and one with a carrier trapped elsewhere 0.5 eV. Charges that weren't tried can be lower, as the film itself can trap further carriers. A bond is any contact within 0.45 Å of the covalent radii's sum that no third atom bridges at over 80°. Formation energies have the Fermi level at the method's own valence edge, and exchange atoms with H₂ molecules. They leave out what the glass itself gained, where undoing the defect shows a gain. An atom's spin or share is that in its Voronoi cell.", "charges_tried": ["+1", "0", "−1"], "site": "4 of 12", "place_angstrom": [0.46, 3.73, 0.77], "the_host_cells_atoms_by_number_of_bonds_in_r2scan": {"O": {"2": 1, "3": 39, "4": 31, "5": 1}, "Zr": {"5": 1, "6": 10, "7": 18, "8": 6, "9": 1}}, "structure_before_relaxing_made_from_the_r2scan_host": {"lattice_angstrom": [[11.041, -0.107, 0.122], [-0.105, 10.782, 0.028], [0.122, 0.026, 10.953]], "positions_angstrom": {"O1": [5.51, 8.08, 8.32], "O2": [8.86, 9.59, 6.84], "O3": [7.61, 2.28, 3.08], "O4": [1.16, 2.98, 8.62], "O5": [11.15, 0.5, 3.02], "O6": [10.38, 8.75, 3.16], "O7": [1.52, 3.02, 2.98], "O8": [6.47, 6.99, 5.69], "O9": [3.62, 4.67, 4.07], "O10": [1.68, 5.75, 6.64], "O11": [10.13, 2.62, 3.97], "O12": [0.01, 10.02, 5.31], "O13": [8.97, 2.96, 6.81], "O14": [3.44, 6.19, 1.74], "O15": [5.95, 10.81, 1.0], "O16": [10.96, 1.45, 0.61], "O17": [1.36, 7.7, 2.43], "O18": [6.65, 10.37, 7.87], "O19": [3.98, 9.47, 10.57], "O20": [6.3, 4.5, 7.44], "O21": [0.98, 7.93, 10.6], "O22": [0.72, 5.46, 1.34], "O23": [4.55, 5.43, 10.55], "O24": [4.47, 9.23, 6.11], "O25": [5.47, 8.26, 1.84], "O26": [9.02, 11.32, 9.09], "O27": [6.74, 1.75, 6.03], "O28": [7.2, 5.17, 1.77], "O29": [3.93, 6.95, 5.13], "O30": [5.68, 6.32, 3.46], "O31": [2.52, 0.99, 10.52], "O32": [7.64, -1.32, 10.39], "O33": [5.76, 2.84, 0.75], "O34": [9.82, 8.29, 8.94], "O35": [1.56, 7.88, 5.03], "O36": [2.75, 9.08, 8.3], "O37": [1.91, 10.08, 1.52], "O38": [4.08, 3.5, 6.29], "O39": [7.22, 4.72, 9.86], "O40": [0.88, 5.55, 4.19], "O41": [8.94, 8.22, 0.98], "O42": [7.56, 8.13, 3.37], "O43": [6.88, 9.59, 5.28], "O44": [6.84, 4.45, 4.73], "O45": [9.06, 0.79, 5.12], "O46": [0.67, 7.89, 7.31], "O47": [8.34, 10.53, 2.71], "O48": [5.5, -0.41, 3.36], "O49": [9.83, 6.15, 10.54], "O50": [5.21, 0.97, 9.47], "O51": [3.99, 3.34, 8.91], "O52": [4.86, 1.91, 4.15], "O53": [9.47, 3.35, 9.7], "O54": [9.57, 6.08, 2.7], "O55": [1.84, 5.56, 9.3], "O56": [7.26, 2.23, 8.6], "O57": [9.19, 7.46, 5.36], "O58": [6.47, 7.07, 10.67], "O59": [8.13, 1.59, 0.54], "O60": [2.18, 0.72, 4.27], "O61": [10.13, 5.5, 7.65], "O62": [3.83, 1.21, 1.72], "O63": [4.37, 0.84, 7.04], "O64": [9.39, 4.86, 4.84], "O65": [3.43, 8.74, 3.34], "O66": [2.5, 3.34, 0.59], "O67": [1.54, 2.87, 5.88], "O68": [10.7, 0.94, 7.19], "O69": [9.55, 3.51, 1.63], "O70": [7.68, 6.7, 8.24], "O71": [0.52, 10.59, 9.18], "O72": [4.08, 5.98, 7.49], "Zr73": [10.72, 9.62, 7.65], "Zr74": [2.8, 7.58, 6.77], "Zr75": [7.3, 9.25, 1.59], "Zr76": [3.0, 2.78, 4.47], "Zr77": [8.45, 4.33, 8.25], "Zr78": [0.15, 6.69, 9.0], "Zr79": [5.44, 2.51, 7.7], "Zr80": [7.26, 0.61, 10.04], "Zr81": [8.38, 7.53, 10.12], "Zr82": [1.66, 1.44, 1.62], "Zr83": [7.89, 3.7, 0.48], "Zr84": [10.78, 4.38, 3.03], "Zr85": [10.85, 1.71, 9.5], "Zr86": [5.32, 11.05, 5.41], "Zr87": [4.04, 9.83, 1.67], "Zr88": [5.87, 1.57, 2.38], "Zr89": [5.1, 5.24, 5.52], "Zr90": [5.41, 8.26, 4.19], "Zr91": [10.85, 6.29, 5.84], "Zr92": [1.23, 9.45, 3.61], "Zr93": [1.96, 9.71, 10.28], "Zr94": [7.88, 6.15, 3.91], "Zr95": [2.4, 4.1, 7.58], "Zr96": [9.0, 9.47, 4.52], "Zr97": [2.4, 5.25, 0.23], "Zr98": [5.48, 6.19, 1.32], "Zr99": [2.59, 6.54, 3.58], "Zr100": [8.26, 3.01, 4.91], "Zr101": [0.26, 1.38, 5.06], "Zr102": [9.49, 1.45, 2.2], "Zr103": [7.15, 8.35, 7.05], "Zr104": [4.1, 2.28, 10.67], "Zr105": [10.69, 7.28, 1.55], "Zr106": [8.44, 0.9, 7.16], "Zr107": [4.62, 9.93, 8.41], "Zr108": [5.67, 6.0, 8.92], "H109": [0.46, 3.73, 0.77]}}, "gap_in_hse06_ev": 4.98, "gap_in_r2scan_ev": 3.82, "levels": [{"charges": "+1/0", "above_valence_edge_in_hse06_ev": 4.33, "below_conduction_edge_in_hse06_ev": 0.64, "above_valence_edge_in_r2scan_ev": 3.52, "notes_on_hse06": ["Here a carrier lies mainly on the film's atoms beyond the defect's first neighbours at charge 0, in a trap that the film has anyway or that the defect made."]}, {"charges": "0/−1", "above_valence_edge_in_hse06_ev": 3.48, "below_conduction_edge_in_hse06_ev": 1.5, "above_valence_edge_in_r2scan_ev": 2.68, "notes_on_hse06": ["Here a carrier lies mainly on the film's atoms beyond the defect's first neighbours at charge 0, in a trap that the film has anyway or that the defect made."]}, {"charges": "+1/−1", "above_valence_edge_in_hse06_ev": 3.91, "below_conduction_edge_in_hse06_ev": 1.07, "above_valence_edge_in_r2scan_ev": 3.1}], "vertical_levels": [{"from_charge": "−1", "to_charge": "0", "above_valence_edge_in_hse06_ev": 0.2, "below_conduction_edge_in_hse06_ev": 4.77}], "states_in_hse06": [{"charge": "+1", "unpaired_electrons": 0, "carriers": "on or beside the defect", "lowest_of_the_charges_tried_at_fermi_levels": "below 3.91 eV", "formation_energy_in_hse06_ev": -3.39, "formation_energy_in_r2scan_ev": -2.54, "correction_included_in_hse06_ev": 0.1, "bonds_of_the_added_H": "O at 0.97 Å", "unpaired_electrons_tried_in_either_method": [0], "starts": {"HSE06": 1, "r²SCAN": 24}, "largest_force_ev_per_angstrom": 0.048, "relaxed_positions_of_atoms_that_moved_over_0.15_angstrom": {"Zr83": [7.74, 3.7, 0.56], "Zr85": [11.01, 1.54, 9.47], "H109": [-1.0, 4.15, -0.96]}}, {"charge": "0", "unpaired_electrons": 1, "carriers": "some trapped elsewhere in the film", "formation_energy_in_hse06_ev": 0.94, "formation_energy_in_r2scan_ev": 0.97, "bonds_of_the_added_H": "O at 0.97 Å", "atoms_with_most_spin": [{"atom": "Zr107", "spin": 0.4, "from_the_added_atom_angstrom": 7.6, "bonds": "O at 2.08, O at 2.12, O at 2.16, O at 2.25, O at 2.26, O at 2.35, O at 2.42 Å"}, {"atom": "Zr93", "spin": 0.26, "from_the_added_atom_angstrom": 6.1, "bonds": "O at 2.01, O at 2.05, O at 2.13, O at 2.14, O at 2.21, O at 2.32 Å"}], "other_minima": [{"uncorrected_energy_over_this_in_hse06_ev": 1.84, "unpaired_electrons": 1, "carriers": "on or beside the defect"}], "unpaired_electrons_tried_in_either_method": [1], "starts": {"HSE06": 2, "r²SCAN": 26}, "largest_force_ev_per_angstrom": 0.012, "relaxed_positions_of_atoms_that_moved_over_0.15_angstrom": {"O36": [2.77, 8.83, 8.31], "O71": [0.6, 10.51, 9.06], "Zr83": [7.74, 3.69, 0.53], "Zr85": [11.02, 1.51, 9.49], "H109": [-1.0, 4.17, -0.97]}}, {"charge": "−1", "unpaired_electrons": 0, "lowest_of_the_charges_tried_at_fermi_levels": "above 3.91 eV", "formation_energy_in_hse06_ev": 4.42, "formation_energy_in_r2scan_ev": 3.66, "correction_included_in_hse06_ev": 0.06, "bonds_of_the_added_H": "Zr at 1.92, Zr at 1.96, Zr at 2.02 Å", "other_minima": [{"uncorrected_energy_over_this_in_hse06_ev": 0.35, "unpaired_electrons": 0}], "unpaired_electrons_tried_in_either_method": [0], "starts": {"HSE06": 2, "r²SCAN": 17}, "largest_force_ev_per_angstrom": 0.022, "relaxed_positions_of_atoms_that_moved_over_0.15_angstrom": {"O7": [1.73, 3.02, 3.11], "O16": [10.85, 1.12, 0.47], "O24": [4.64, 9.24, 6.16], "O28": [7.03, 5.08, 1.67], "O60": [2.17, 0.66, 4.42], "O69": [9.31, 3.57, 1.69], "O70": [7.64, 6.86, 8.23], "Zr84": [10.85, 4.27, 2.93], "Zr103": [7.02, 8.45, 7.04], "H109": [0.14, 2.78, 1.74]}}]}